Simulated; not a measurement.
{"formula": "C6H10N2S2", "space_group": "C2/c", "property": "band gap under pressure", "method": {"name": "r²SCAN+rVV10, from cells of slightly less and more volume with the shape and atoms relaxed, at 0 K", "program": "dft", "known_error": "In our tests of r²SCAN on nine mostly stiff crystals without moments, the gap's dE/d ln V was on average 1.0 eV from the measured one and its dE/dP 7 meV per GPa, though a soft crystal's error per GPa can be many times that."}, "notes": ["Its molecules, chains or layers are only weakly bound to one another, so the modulus, and any slope per GPa, is rough."], "caution": "The crystal's structure or ground state is in some doubt; see the notes after the results.", "structure": {"cell": {"a": 10.379, "b": 7.323, "c": 10.208, "beta": 96.51}, "sites": [["C", "8f", 0.0451, 0.1325, 0.1964], ["C", "8f", 0.072, 0.1902, 0.747], ["C", "8f", 0.2061, 0.0431, 0.5914], ["H", "8f", 0.0988, 0.3075, 0.6901], ["H", "8f", 0.1245, 0.1972, 0.8461], ["H", "8f", 0.1674, 0.1241, 0.5058], ["H", "8f", 0.2103, 0.3869, 0.3565], ["H", "8f", 0.2648, 0.4096, 0.9409], ["N", "8f", 0.1071, 0.0237, 0.6799], ["S", "8f", 0.0593, 0.3207, 0.1061]], "relaxed_in": "r²SCAN+rVV10", "starting_structure": "a measured one from the Crystallography Open Database"}, "values": {"gap_slope_with_pressure_meV_per_GPa": -103, "gap_slope_with_log_volume_eV": 1.38, "least_direct_gap_slope_with_log_volume_eV": 1.15, "hydrostatic_bulk_modulus_GPa": 13.5}, "ground_state": {"method": "r²SCAN+rVV10", "program": "dft", "energy_above_hull_meV_per_atom": 181, "band_gap_eV": 1.9, "magnetic_order": "none"}, "notes_on_the_results": {"notes": ["With 2% less and more volume (steps of 0.02 in ln V), and the shape and atoms relaxed, the pressure changes by +0.29 and −0.25 GPa, which is a bulk modulus of 13.5 GPa. Each 1% of volume changes a by 0.37%, b by 0.19% and c by 0.41%, and the angles too.", "The r²SCAN+rVV10 gap changes by −28 meV when squeezed and by +27 meV when stretched, so dE/d ln V is 1.38 eV and dE/dP is −102.7 meV per GPa.", "The least direct gap changes by −23 meV when squeezed and by +22 meV when stretched, so its dE/d ln V is 1.15 eV and its dE/dP is −85.2 meV per GPa.", "The remaining notes are on the crystal's structure and ground state.", "Its volume ends 6% smaller than in the measured structure from which it began. The calculation leaves out thermal and zero-point expansion.", "In our tests on crystals of molecules, so narrow a gap in r²SCAN+rVV10 was typically 25 to 40% narrower than HSE06's, which may itself be too narrow."]}, "run_times": {"this_property": ["r²SCAN+rVV10 relaxation in a fixed cell, 9 runs (40 atoms, 100 k-points): from 11 s (2 steps) to 34 s (7 steps) on 16 vCPUs, summing to 3.1 min.", "r²SCAN+rVV10 single point with band energies, 3 runs (40 atoms, 30 k-points, bands at 36 k-points): 8 to 13 s each on 16 vCPUs (Intel Xeon), summing to 33 s.", "Together these used 59 vCPU-minutes."]}}